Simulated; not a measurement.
{"formula": "Zr4NbN4", "space_group": "I4/m", "property": "plasma frequency and Fermi velocity", "method": {"name": "r²SCAN", "program": "The DFT code and BoltzTraP2 26.3.1", "known_error": "In our tests on 28 metals, its plasma frequencies missed the measured ones by 13% in the median and were mostly too high, most of all in the magnets Fe and FeSn, at 1.7 and 2.6 times the measured."}, "notes": ["BoltzTraP2 interpolated the bands from 1998 irreducible k-points. The sums over the Fermi surface are at 300 K, without spin–orbit coupling. The plasma frequency is Drude's, unscreened. All electrons are taken to have one mean free path λ, which isn't calculated. Correlations that make electrons heavier are left out."], "structure": {"cell": {"a": 7.113, "c": 4.628}, "sites": [["Zr", "8h", 0.1971, 0.3977, 0], ["Nb", "2a", 0, 0, 0], ["N", "8h", 0.0987, 0.7011, 0]], "relaxed_in": "r²SCAN", "starting_structure": "a calculated one from the Alexandria database"}, "values": {"plasma_frequency_eV": 3.6, "rms_fermi_velocity_1e5_m_per_s": 4.45, "resistivity_times_mean_free_path_1e-16_ohm_m2": 18.7, "lowest_plasma_frequency_eV": 2.74, "highest_plasma_frequency_eV": 3.96, "resistivity_times_mean_free_path_along_best_axis_1e-16_ohm_m2": 15.5, "resistivity_times_mean_free_path_along_worst_axis_1e-16_ohm_m2": 32.2}, "ground_state": {"method": "r²SCAN", "program": "dft", "energy_above_hull_meV_per_atom": 56, "magnetic_order": "none"}, "notes_on_the_results": {"notes": ["The plasma frequency is 3.96 eV in the ab plane and 2.74 along c, with a root mean square of 3.60. On their own k-mesh, these sums have 0.33 states per eV and atom at the Fermi level.", "The resistivity times λ is 15.5 × 10⁻¹⁶ Ω m² in the ab plane and 32.2 along c, with a harmonic mean of 18.7."]}, "run_times": {"this_property": ["r²SCAN single point with band energies (9 atoms, 360 k-points, bands at 94 k-points): 21 s on 4 vCPUs (Intel Xeon).", "r²SCAN single point with band energies, 6 runs (9 atoms, 360 k-points): from 7 s (bands at 320 k-points) to 46 s (bands at 1,998 k-points) on 16 vCPUs, summing to 2.2 min.", "BoltzTraP2, band interpolation and Boltzmann transport, 4 runs (9 atoms, 5 bands): from 6 s (282 irreducible k-points) to 23 s (1,998 irreducible k-points) on 4 vCPUs (AMD EPYC), summing to 44 s.", "Together these used 40 vCPU-minutes."]}}